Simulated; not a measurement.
{"formula": "Co2HfGa", "space_group": "P4/mmm", "property": "Bader charges", "method": {"name": "r²SCAN, with Bader's analysis of the density", "program": "our DFT code", "known_error": "In our tests on over 100 crystals, our DFT code's and VASP's mean charges of an element differed by 0.01 e in the median, and by about 0.3 e at most, in perchlorates, where our DFT code's match a calculation with all the electrons."}, "notes": ["A Bader charge is not an oxidation state: in a salt it's usually smaller, and in an alloy it also counts how the atoms share the space.", "Our own script averages the atoms' charges, and gives any maximum of the density on a bond between two like atoms of a non-metal or metalloid to those atoms.", "Electrons between the atoms, as in an electride, count as an atom's unless the density has a maximum there.", "The values leave out spin–orbit coupling.", "The remaining notes are on the crystal's structure and ground state.", "r²SCAN puts the magnetic metals Cr, Fe and Co too low in energy beside many of their compounds, so one that has been made can seem unstable, most of all where that element is among its competing phases.", "r²SCAN can give a metal moments that are too large, or that the real one lacks, and can choose the wrong order."], "values": {"mean_charges_e": {"Co": -0.73, "Hf": 1.46, "Ga": 0.0}, "mean_basin_volumes_Å3": {"Co": 14.1, "Hf": 12.5, "Ga": 13.7}}, "structure": {"cell": {"a": 4.179, "c": 3.115}, "sites": [["Co", "2e", 0, 0.5, 0.5], ["Hf", "1a", 0, 0, 0], ["Ga", "1c", 0.5, 0.5, 0]], "relaxed_in": "r²SCAN", "starting_structure": "a calculated one from the Open Quantum Materials Database"}, "ground_state": {"method": "r²SCAN", "program": "our DFT code", "energy_above_hull_meV_per_atom": 144, "magnetic_order": "ferromagnetic"}, "notes_on_the_results": {"notes": ["The remaining notes are on the crystal's structure and ground state.", "The crystal lies 144 meV per atom above another structure of this formula, one from the Materials Project in space group Fm-3m."]}, "run_times": {"this_property": ["Our DFT code, r²SCAN single point with Bader charges (4 atoms, 3,888 k-points, spin-polarised): 3.1 min on 4 vCPUs (Intel Xeon)."]}}